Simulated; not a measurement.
{"material": "amorphous C₆₇B₂₆Si₇ at 3.052 g/cm³", "family": "covalent amorphous films", "design": {"base": "C", "second": "B", "second_percent": 26, "third": "Si", "third_percent": 7, "fourth": null, "fourth_percent": 0, "packing": 102}, "nominal_atomic_percent": {"B": 26.0, "C": 67.0, "Si": 7.0}, "method": "One cell of this glass, which learned potentials quenched from the melt and DFT then relaxed. One cell's values scatter about the glass's. Springs hindered gas molecules from forming while it was hot, and where there is Si they also hinder any O from bonding to C or H. The density is an input. So fast a quench leaves far more dangling bonds than a real film has, and the composition may really crystallise or unmix. VASP then calculated the cells in r²SCAN+rVV10 at one k-point, without spin. A cell counts as relaxed if no force is over 0.15 eV/Å. A learned potential proposes how the ions follow a strain or a field, and directions in which it slides are pinned. That can leave one cell's modulus a fifth too high. The moduli are Voigt's averages, an upper bound. Neighbours are counted within 0.4 Å of the sum of their covalent radii but not across four-membered rings, and their means are over the atoms other than hydrogen. The mean bond length averages each kind of bond's median, and leaves out bonds to hydrogen. The formation energy is from the elements' crystals and molecules, whose runs had their own cutoff and k-meshes, with no correction. The electrons' responses are plain r²SCAN's. The spectrum is of independent electrons on a finer mesh, with the empty bands raised by HSE06's shift. The index is at 633 nm, from ε∞ in a finite field, with that spectrum's dispersion. A defect's absorption can pull a cell's index below √ε∞.", "check_against_measurements": {"summary": "Against measurements on deposited films, at their measured densities, this method's mean error, and its root-mean-square error in a change, were: Young's modulus 15% high and 31% (9 cases, and 4 with no value); index 31% high and 76% (10 cases, and 7 with no value); dielectric constant κ 4% low and 23% (13 cases, and 1 with no value). Over amorphous materials of all sorts, they were 1% high and 2% for 50 bond lengths, and 1% high and 13% for 53 coordination numbers. The index did no better than predicting no change. No formation energy or thermal conductivity was compared.", "properties": {"Young's modulus": {"bar": "missed, with an error in a change of 31%, against a bar of 22% and 143% for predicting no change", "least_change_taken_as_resolved": "37%"}, "dielectric constant κ": {"bar": "missed, with an error in a change of 23%, against a bar of 15% and 40% for predicting no change", "least_change_taken_as_resolved": "27%"}, "mean bond length": {"bar": "missed, with an error in a change of 2.7% among films, against a bar of 2% and 22% for predicting no change", "least_change_taken_as_resolved": "4%"}, "mean coordination number": {"bar": "missed, with an error in a change of 13% (15% among films), against a bar of 10% and 69% for predicting no change", "least_change_taken_as_resolved": "17%"}}, "failed": {"refractive index": "an error in a change of 76%, against a bar of 3.5% and 18% for predicting no change"}}, "atoms_in_the_cell": {"B": 26, "C": 67, "Si": 7}, "density_g_per_cm3": 3.052, "mean_coordination": 4.14, "mean_bond_length_angstrom": 1.645, "formation_energy_ev_per_atom": 0.48, "pressure_gpa": 13.894, "hse06_gap_between_levels_at_gamma_ev": 0.848, "failures": ["It gave no elastic constants. The learned potential, which proposes the ions' moves, kept sliding into other minima.", "It gave no response to a field. Its ε∞ was very uneven or far too large, as a level in the gap can make it, and is left out."], "structure_from_the_learned_potential": {"cubic_cell_side_angstrom": 8.869, "positions_angstrom": {"B": [[2.537, 8.824, 4.702], [6.37, 2.52, 3.604], [3.833, 1.175, 8.318], [2.517, 7.076, 0.588], [8.553, 7.366, 0.457], [4.503, 3.818, 7.731], [2.4, 4.786, 8.132], [3.954, 0.959, 1.545], [5.874, 6.904, 4.401], [4.52, 7.831, 5.597], [6.371, 5.964, 5.785], [3.818, 2.621, 3.744], [4.833, 6.037, 8.739], [2.289, 2.178, 8.516], [2.826, 4.493, 4.208], [7.3, 8.305, 2.823], [3.882, 7.163, 7.562], [1.099, 1.373, 6.22], [6.302, 3.575, 8.057], [5.933, 3.938, 5.58], [7.764, 8.733, 8.198], [5.112, 4.662, 3.332], [4.337, 6.272, 4.856], [6.821, 7.517, 0.37], [5.719, 0.561, 7.494], [4.739, 8.543, 8.47]], "C": [[6.015, 1.59, 6.379], [7.055, 4.982, 8.551], [3.702, 3.961, 3.029], [8.481, 7.947, 3.799], [1.016, 4.93, 5.827], [0.061, 7.069, 6.756], [7.66, 7.907, 6.814], [6.111, 8.424, 4.06], [0.679, 8.359, 1.21], [3.49, 5.069, 5.517], [5.066, 1.787, 3.318], [2.8, 0.96, 0.622], [1.801, 6.256, 8.352], [6.333, 6.271, 8.347], [8.331, 2.495, 8.223], [7.727, 1.892, 3.212], [0.284, 6.295, 8.203], [8.027, 3.501, 1.24], [1.703, 3.618, 0.178], [8.336, 5.526, 3.236], [8.762, 2.064, 5.696], [6.346, 3.955, 4.017], [7.142, 4.721, 1.219], [4.018, 4.727, 0.13], [5.207, 1.896, 1.699], [4.086, 7.304, 0.266], [1.608, 8.775, 7.896], [0.097, 4.127, 3.538], [6.629, 2.958, 6.614], [8.513, 4.906, 8.077], [7.136, 2.573, 0.317], [8.793, 1.147, 8.549], [2.408, 0.046, 3.182], [4.817, 0.348, 3.759], [3.952, 0.283, 5.076], [1.803, 1.476, 3.129], [6.419, 6.946, 7.005], [1.31, 4.21, 4.478], [7.776, 5.187, 5.591], [8.131, 2.931, 6.696], [0.108, 0.056, 4.596], [4.709, 4.536, 6.209], [0.101, 0.865, 1.31], [7.243, 7.148, 1.761], [1.982, 8.563, 0.403], [3.85, 8.751, 2.66], [7.569, 5.831, 2.04], [0.094, 6.628, 4.03], [5.051, 6.149, 3.368], [2.407, 6.244, 1.978], [0.121, 6.151, 5.504], [6.308, 0.185, 0.057], [1.287, 1.248, 7.718], [2.371, 5.293, 6.495], [8.305, 1.356, 4.542], [1.265, 8.807, 5.533], [6.534, 1.328, 1.053], [1.365, 7.861, 6.738], [5.228, 7.884, 6.955], [7.575, 0.857, 2.096], [8.692, 2.967, 2.548], [0.189, 3.691, 0.056], [7.689, 4.563, 4.229], [2.406, 6.734, 7.06], [8.602, 4.383, 6.621], [0.84, 1.866, 2.216], [3.684, 2.433, 7.549]], "Si": [[6.993, 0.274, 5.5], [4.219, 1.906, 5.857], [5.36, 3.656, 0.914], [1.934, 2.456, 4.736], [4.036, 7.018, 2.175], [2.719, 4.496, 1.499], [1.347, 7.473, 2.71]]}}, "structure_relaxed_by_dft": {"cubic_cell_side_angstrom": 8.869, "positions_angstrom": {"B": [[2.521, 8.842, 4.705], [6.376, 2.504, 3.591], [3.865, 1.189, 8.377], [2.523, 7.089, 0.576], [8.549, 7.29, 0.502], [4.556, 3.828, 7.746], [2.462, 4.806, 8.227], [3.941, 0.935, 1.581], [5.895, 6.882, 4.359], [4.524, 7.828, 5.578], [6.328, 5.92, 5.796], [3.906, 2.656, 3.765], [4.845, 6.032, 8.786], [2.358, 2.26, 8.503], [2.817, 4.572, 4.236], [7.291, 8.29, 2.824], [3.844, 7.299, 7.543], [1.206, 1.447, 6.111], [6.323, 3.534, 8.088], [5.911, 3.882, 5.579], [7.723, 8.691, 8.189], [5.147, 4.631, 3.323], [4.375, 6.283, 4.869], [6.778, 7.49, 0.382], [5.807, 0.527, 7.454], [4.754, 8.575, 8.459]], "C": [[6.047, 1.571, 6.381], [7.054, 4.942, 8.55], [3.688, 3.976, 3.075], [8.464, 7.942, 3.796], [1.006, 4.951, 5.843], [0.031, 7.068, 6.755], [7.624, 7.876, 6.824], [6.118, 8.407, 4.027], [0.648, 8.298, 1.26], [3.507, 5.123, 5.548], [5.071, 1.764, 3.31], [2.793, 0.93, 0.636], [1.76, 6.281, 8.312], [6.307, 6.234, 8.34], [8.404, 2.427, 8.195], [7.716, 1.891, 3.197], [0.26, 6.27, 8.167], [8.026, 3.473, 1.226], [1.707, 3.654, 0.207], [8.326, 5.514, 3.24], [8.767, 2.058, 5.676], [6.342, 3.918, 4.038], [7.135, 4.691, 1.206], [3.989, 4.761, 0.13], [5.209, 1.88, 1.695], [4.066, 7.32, 0.239], [1.377, 0.03, 7.934], [0.091, 4.117, 3.539], [6.634, 2.953, 6.633], [8.506, 4.874, 8.069], [7.177, 2.529, 0.292], [8.793, 1.017, 8.575], [2.402, 0.055, 3.196], [4.816, 0.328, 3.765], [3.938, 0.27, 5.081], [1.793, 1.464, 3.101], [6.387, 6.914, 7.002], [1.321, 4.249, 4.479], [7.76, 5.192, 5.585], [8.142, 2.914, 6.683], [0.123, 0.05, 4.558], [4.71, 4.518, 6.224], [0.079, 0.818, 1.322], [7.21, 7.132, 1.77], [1.899, 8.577, 0.41], [3.854, 8.736, 2.681], [7.579, 5.814, 2.028], [0.117, 6.615, 4.033], [5.076, 6.123, 3.338], [2.411, 6.265, 1.959], [0.097, 6.144, 5.51], [6.296, 0.152, 0.069], [1.485, 1.372, 7.591], [2.347, 5.395, 6.517], [8.33, 1.374, 4.508], [1.251, 8.81, 5.519], [6.534, 1.311, 1.051], [1.255, 7.932, 6.749], [5.223, 7.87, 6.927], [7.567, 0.839, 2.093], [8.682, 2.955, 2.536], [0.202, 3.663, 0.048], [7.684, 4.552, 4.224], [2.362, 6.876, 7.049], [8.598, 4.376, 6.616], [0.839, 1.853, 2.205], [3.717, 2.455, 7.594]], "Si": [[7.033, 0.245, 5.466], [4.256, 1.862, 5.919], [5.331, 3.655, 0.914], [2.029, 2.516, 4.677], [4.049, 7.008, 2.173], [2.722, 4.515, 1.549], [1.337, 7.459, 2.772]]}}, "run_times": ["melt and quenches on learned NEPs in LAMMPS, and an anneal on PET-MAD-S 1.6, 6 runs (100 atoms): 3,994 to 8,562 s each on 4 vCPUs (AMD EPYC, Intel Xeon).", "r²SCAN+rVV10 relaxation in VASP, 6 runs (100 atoms): 240 to 1,024 s each on 16 vCPUs (AMD EPYC, Intel Xeon).", "r²SCAN response to a field in VASP, 2 runs (100 atoms): 946 to 1,347 s each on 16 vCPUs (AMD EPYC).", "r²SCAN+rVV10 force constants in VASP (100 atoms): 928 s on 16 vCPUs (AMD EPYC).", "r²SCAN+rVV10 elastic constants in VASP, 5 runs (100 atoms): 335 to 1,223 s each on 16 vCPUs (AMD EPYC, Intel Xeon).", "HSE06 levels in VASP, 4 runs (100 atoms): 59 to 171 s each on 16 vCPUs (AMD EPYC).", "r²SCAN optical spectrum in VASP, 4 runs (100 atoms): 147 to 346 s each on 16 vCPUs (AMD EPYC, Intel Xeon).", "r²SCAN+rVV10 force constants in VASP, with no result: 562 s on 16 vCPUs (AMD EPYC).", "r²SCAN+rVV10 elastic constants in VASP, with no result: 396 s on 16 vCPUs (AMD EPYC).", "r²SCAN response to a field in VASP, with no result, 2 runs: 125 to 2,790 s each on 16 vCPUs (AMD EPYC)."]}